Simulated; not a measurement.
{"material": "amorphous Ge₂Sm₂O₇ on GaN", "family": "amorphous insulators on GaN and silicon carbide", "design": {"channel": "GaN", "host": "Sm", "guest": "Ge", "share": 0.5, "nitrogen": 0}, "what": "one cell of amorphous Ge₂Sm₂O₇", "formula": "Sm18Ge18O63", "method": "Quenched from the melt with the learned potential PET-MAD, which also gave the vibrations, and relaxed with its cell in r²SCAN (our DFT code). The gap with vibrations is from one snapshot, so its difference from the gap at rest is noisy. A gap is at Γ. It passes over one filled level for every 20 anions, and up to as many empty ones that are spread over fewer than ten atoms. The optical permittivity is from r²SCAN in VASP.", "check_against_measurements": {"summary": "Barriers for holes were compared with 18 photoemission values from three groups, mostly of simple oxides on GaN. A change of insulator within one group's values was 0.63 eV off, against 1.03 eV for predicting no change, but among the metal oxides alone it was hardly better than predicting no change. Barriers for electrons failed the same check (1.6 eV off, no better than no change), and oxynitrides, the interface's own dipole and the other properties are unchecked.", "properties": {"barrier for holes": {"bar": "missed, with an error in a change of 0.63 eV, where 0.5 was allowed and predicting no change gives 1.03", "least_change_taken_as_resolved": "0.65 eV"}}, "failed": {"barrier for electrons": "an error in a change of 1.63 eV, against a bar of 0.50 and 1.60 for predicting no change"}}, "known_limit": "Against 12 measured cases on GaN and SiC, ten of this method's conduction edges were within about 0.8 eV, as often high as low. MgO's was about 3 eV too low, and that of an oxide of Al and Ti 1.5 eV too high. So a change in the barrier for electrons between insulators was no better than predicting none. Where our DFT code holds a lanthanide's 4f shell in the core, it uses pslibrary's PAW files with an added f projector. That projector was set by agreement with VASP, so a repeat in VASP isn't wholly independent.", "caveats": ["The learned potential treated Sm as Y. DFT has Sm with its 4f shell in the core, so the edges leave out any 4f levels.", "By our own rule, a cell is partly crystallised if its cations' strongest Bragg peak is over half a perfect crystal's. Glassy ones have 0.15 to 0.4 of it, and some lie between.", "The hybrid's gaps of these glasses can miss those of real films by about 2 eV either way. Silica's is 9.9 eV against a measured 8.9 (Afanas'ev and Stesmans, 2000), and MgO's barriers on GaN are 2.3 eV for holes and 0.1 for electrons, against a measured 1.2 and 2.8 (Supardan and colleagues, 2019)."], "quench_ps": 14.1, "partly_crystallised": false, "density_g_cm3": 5.687, "optical_permittivity_zz": 3.386, "gap_ev": {"r2scan": 3.708, "hse06": 4.821, "dielectric_dependent_pbe0": 6.014, "dielectric_dependent_pbe0_with_vibrations": 5.665}, "cations": {"Ge": {"anions_around": 4.167, "median_bond_angstrom": 1.771}, "Sm": {"anions_around": 6.722, "median_bond_angstrom": 2.391}}, "largest_force_left_ev_angstrom": 0.02, "structure_from_learned_potential": {"lattice_angstrom": [[11.12, 0.0, 0.0], [0.0, 11.12, 0.0], [0.0, 0.0, 11.12]], "sites_fractional": [["Sm", 0.161, 0.6445, 0.8412], ["Sm", 0.2236, 0.2849, 0.6882], ["O", 0.3295, 0.7784, 0.0185], ["Ge", 0.1009, 0.4423, 0.2013], ["Ge", 0.4815, 0.815, 0.0258], ["O", 0.3387, 0.1258, 0.2768], ["Sm", 0.503, 0.3388, 0.5579], ["Ge", 0.8355, 0.0522, 0.123], ["O", 0.8219, 0.6076, 0.0676], ["O", 0.3805, 0.4197, 0.6939], ["Sm", 0.36, 0.067, 0.478], ["O", 0.8109, 0.1312, 0.9873], ["O", 0.7661, 0.1042, 0.5255], ["Ge", 0.2045, 0.9375, 0.6773], ["O", 0.0888, 0.6669, 0.0176], ["O", 0.3041, 0.519, 0.9258], ["O", 0.0678, 0.5414, 0.3142], ["Sm", 0.1641, 0.0412, 0.2171], ["O", 0.3464, 0.9117, 0.6224], ["O", 0.6614, 0.4513, 0.4908], ["Ge", 0.8401, 0.6401, 0.3249], ["Sm", 0.2231, 0.7108, 0.1607], ["O", 0.7463, 0.6364, 0.6544], ["O", 0.6465, 0.9148, 0.6668], ["O", 0.7153, 0.3952, 0.0638], ["O", 0.9917, 0.4012, 0.0935], ["O", 0.925, 0.7502, 0.2496], ["O", 0.9046, 0.0236, 0.7838], ["Ge", 0.1509, 0.9937, 0.947], ["O", 0.6522, 0.3863, 0.7235], ["Sm", 0.7219, 0.9479, 0.8647], ["O", 0.1752, 0.8632, 0.285], ["Ge", 0.7334, 0.4795, 0.6253], ["O", 0.9566, 0.0794, 0.2185], ["Ge", 0.4134, 0.5307, 0.8002], ["Sm", 0.5382, 0.7987, 0.3184], ["Sm", 0.0562, 0.5349, 0.5336], ["Sm", 0.6127, 0.4623, 0.2983], ["O", 0.9145, 0.652, 0.4632], ["Ge", 0.848, 0.4619, 0.115], ["O", 0.5231, 0.1572, 0.0162], ["O", 0.887, 0.4312, 0.619], ["Sm", 0.4897, 0.7837, 0.692], ["Sm", 0.3482, 0.3302, 0.2997], ["Ge", 0.0788, 0.2431, 0.4066], ["Sm", 0.9282, 0.7699, 0.0519], ["O", 0.5099, 0.9112, 0.1491], ["O", 0.3196, 0.2898, 0.0684], ["O", 0.9217, 0.2206, 0.4187], ["O", 0.1361, 0.295, 0.2659], ["O", 0.4674, 0.4538, 0.1701], ["O", 0.081, 0.8895, 0.5936], ["O", 0.1091, 0.347, 0.5169], ["O", 0.474, 0.7164, 0.5048], ["O", 0.1772, 0.8909, 0.8286], ["O", 0.3288, 0.6609, 0.7427], ["Sm", 0.6548, 0.2749, 0.8998], ["Ge", 0.3571, 0.6319, 0.4392], ["O", 0.8667, 0.525, 0.8377], ["O", 0.8248, 0.4819, 0.2742], ["Sm", 0.0446, 0.8086, 0.4152], ["O", 0.1336, 0.0969, 0.4165], ["O", 0.5043, 0.4266, 0.9287], ["O", 0.1789, 0.0912, 0.6575], ["O", 0.7361, 0.0887, 0.2522], ["O", 0.6779, 0.1251, 0.773], ["O", 0.3294, 0.2587, 0.5029], ["O", 0.2084, 0.6545, 0.4881], ["O", 0.5138, 0.9783, 0.3859], ["O", 0.8198, 0.7661, 0.8629], ["O", 0.5647, 0.6878, 0.069], ["O", 0.3377, 0.1984, 0.8266], ["O", 0.4136, 0.4834, 0.4225], ["O", 0.9154, 0.9599, 0.4303], ["O", 0.0134, 0.674, 0.6998], ["O", 0.1001, 0.4523, 0.7529], ["O", 0.074, 0.1333, 0.9358], ["Ge", 0.9363, 0.1599, 0.8601], ["Ge", 0.6474, 0.0672, 0.626], ["O", 0.3746, 0.6913, 0.2914], ["O", 0.5369, 0.2809, 0.3345], ["O", 0.28, 0.0473, 0.0268], ["O", 0.517, 0.1402, 0.5847], ["Ge", 0.9499, 0.3954, 0.7652], ["O", 0.5474, 0.6164, 0.7932], ["Ge", 0.8439, 0.0871, 0.3736], ["Ge", 0.868, 0.6628, 0.7539], ["Sm", 0.6587, 0.5757, 0.9512], ["Ge", 0.3712, 0.1715, 0.9726], ["O", 0.8675, 0.3062, 0.8743], ["O", 0.6852, 0.6651, 0.3252], ["O", 0.2439, 0.4908, 0.1555], ["O", 0.0757, 0.9199, 0.0607], ["Ge", 0.3789, 0.4375, 0.0425], ["O", 0.5388, 0.8682, 0.8877], ["O", 0.7898, 0.9154, 0.0651], ["Sm", 0.977, 0.0636, 0.6002], ["Sm", 0.5277, 0.0952, 0.2285], ["O", 0.004, 0.2365, 0.7224]]}, "structure_after_r2scan": {"lattice_angstrom": [[11.453, -0.167, -0.012], [-0.167, 11.499, -0.092], [-0.012, -0.092, 11.137]], "sites_fractional": [["Sm", 0.1463, 0.6201, 0.8502], ["Sm", 0.2221, 0.2851, 0.6895], ["O", 0.3546, 0.7708, 0.0249], ["Ge", 0.0843, 0.4311, 0.2132], ["Ge", 0.5035, 0.8052, 0.0348], ["O", 0.3362, 0.1282, 0.2754], ["Sm", 0.5044, 0.3434, 0.5572], ["Ge", 0.8345, 0.0514, 0.12], ["O", 0.8274, 0.6057, 0.054], ["O", 0.3759, 0.4272, 0.6908], ["Sm", 0.3535, 0.0737, 0.4816], ["O", 0.8159, 0.1321, 0.9877], ["O", 0.7609, 0.0896, 0.5152], ["Ge", 0.1957, 0.9457, 0.6798], ["O", 0.0967, 0.6804, 0.0264], ["O", 0.3168, 0.5142, 0.9266], ["O", 0.0285, 0.5, 0.3355], ["Sm", 0.1601, 0.0386, 0.2162], ["O", 0.3318, 0.9163, 0.6243], ["O", 0.6665, 0.455, 0.4919], ["Ge", 0.8366, 0.635, 0.337], ["Sm", 0.243, 0.7004, 0.1651], ["O", 0.751, 0.6189, 0.6822], ["O", 0.6305, 0.9193, 0.6569], ["O", 0.7169, 0.398, 0.0565], ["O", 0.9795, 0.4057, 0.0987], ["O", 0.9243, 0.7345, 0.2567], ["O", 0.9132, 0.0284, 0.7887], ["Ge", 0.1407, 0.0132, 0.9425], ["O", 0.6605, 0.3915, 0.7307], ["Sm", 0.7331, 0.9418, 0.8559], ["O", 0.1708, 0.8576, 0.2765], ["Ge", 0.7404, 0.473, 0.6256], ["O", 0.9497, 0.0756, 0.2214], ["Ge", 0.3957, 0.5459, 0.7862], ["Sm", 0.5535, 0.8125, 0.3443], ["Sm", 0.0608, 0.5276, 0.5312], ["Sm", 0.6002, 0.4805, 0.2937], ["O", 0.912, 0.6468, 0.4737], ["Ge", 0.8425, 0.4691, 0.1124], ["O", 0.5156, 0.1529, 0.0143], ["O", 0.8872, 0.4252, 0.6204], ["Sm", 0.4703, 0.7999, 0.7073], ["Sm", 0.3377, 0.3357, 0.2931], ["Ge", 0.0728, 0.2375, 0.4038], ["Sm", 0.9323, 0.7731, 0.0597], ["O", 0.529, 0.9013, 0.159], ["O", 0.3287, 0.2951, 0.0605], ["O", 0.9218, 0.2069, 0.4239], ["O", 0.1228, 0.2835, 0.2604], ["O", 0.4491, 0.4705, 0.1655], ["O", 0.0753, 0.8943, 0.5975], ["O", 0.11, 0.3376, 0.5144], ["O", 0.4664, 0.7197, 0.5195], ["O", 0.1768, 0.9105, 0.8319], ["O", 0.3063, 0.6613, 0.7412], ["Sm", 0.6575, 0.2669, 0.8996], ["Ge", 0.3636, 0.6336, 0.4376], ["O", 0.9007, 0.5258, 0.8409], ["O", 0.8067, 0.4922, 0.2679], ["Sm", 0.0433, 0.805, 0.4176], ["O", 0.1295, 0.0985, 0.4173], ["O", 0.5203, 0.4141, 0.9258], ["O", 0.177, 0.0937, 0.6569], ["O", 0.7366, 0.0829, 0.2487], ["O", 0.6905, 0.1198, 0.7634], ["O", 0.3298, 0.2631, 0.5052], ["O", 0.2126, 0.6469, 0.4615], ["O", 0.5095, 0.9922, 0.3933], ["O", 0.8382, 0.7649, 0.8563], ["O", 0.5849, 0.68, 0.0542], ["O", 0.3451, 0.1988, 0.8224], ["O", 0.4171, 0.4904, 0.4227], ["O", 0.9128, 0.9545, 0.4233], ["O", 0.0218, 0.6722, 0.694], ["O", 0.1007, 0.4428, 0.7508], ["O", 0.0755, 0.1507, 0.9308], ["Ge", 0.9367, 0.1656, 0.8609], ["Ge", 0.6442, 0.0674, 0.6184], ["O", 0.3992, 0.695, 0.2959], ["O", 0.5288, 0.294, 0.3274], ["O", 0.2708, 0.0594, 0.0232], ["O", 0.5218, 0.1473, 0.5863], ["Ge", 0.9519, 0.3899, 0.7635], ["O", 0.5277, 0.6227, 0.7887], ["Ge", 0.8445, 0.0778, 0.3684], ["Ge", 0.8842, 0.6569, 0.7561], ["Sm", 0.6677, 0.5684, 0.923], ["Ge", 0.3701, 0.1721, 0.9694], ["O", 0.8696, 0.3064, 0.8735], ["O", 0.6902, 0.6728, 0.3425], ["O", 0.2206, 0.4894, 0.1811], ["O", 0.062, 0.9415, 0.0509], ["Ge", 0.4031, 0.4288, 0.0243], ["O", 0.5516, 0.8662, 0.8966], ["O", 0.7934, 0.917, 0.0602], ["Sm", 0.9745, 0.066, 0.5965], ["Sm", 0.5261, 0.0995, 0.2283], ["O", 0.0001, 0.2379, 0.7213]]}, "run_times": ["r²SCAN and HSE06 on the channel's crystal in our DFT code (4 atoms): 11 s on 16 vCPUs (Intel Xeon).", "melt, quench and vibrations of the glass with PET-MAD, 6 runs (99 atoms): 1,603 to 1,769 s each on 4 vCPUs (AMD EPYC).", "r²SCAN relaxation of the glass in our DFT code, 6 runs (99 atoms): 178 to 341 s each on 16 vCPUs (AMD EPYC, Intel Xeon).", "levels of the glass in our DFT code, once with HSE06 and twice with dielectric-dependent PBE0, 6 runs (99 atoms): 287 to 642 s each on 16 vCPUs (AMD EPYC, Intel Xeon).", "melt and quench of the insulator on the channel with PET-MAD, 10 runs (287 atoms): 807 to 1,542 s each on 16 vCPUs (AMD EPYC, Intel Xeon).", "r²SCAN relaxation of the stack in our DFT code, 10 runs (377 atoms): 390 to 853 s each on 16 vCPUs (AMD EPYC, Intel Xeon)."]}